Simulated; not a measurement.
{"formula": "Ag2HgGeS4", "space_group": "Pc", "property": "surface energy and band edges", "of": {"face": "(0 1 1)", "terminations": ["half a plane of Ag, with S at 0.13 Å beneath it as cut", "half a plane of Ag, with Ag at 1.04 Å and S at 1.25 Å beneath it as cut"]}, "method": {"name": "r²SCAN on a slab", "program": "dft"}, "notes": ["The cut leaves half of one plane on each side, and a face that ends in a whole plane can have very different values.", "The cut breaks 7.1 Ag–S (2.55 to 2.59 Å) and 2.8 Hg–S (2.54 to 2.61 Å) bonds per nm², for the two new faces together.", "The slab's two sides differ, so its energy and stress are their means, and any pair of numbers is in the order of the terminations.", "The slab is bare and stoichiometric. A learned potential (PET-OMat) chose its cut and starting positions, from which r²SCAN relaxed it, with its middle held.", "The values leave out spin–orbit coupling.", "The remaining notes are on the crystal's structure and ground state.", "r²SCAN puts Cu's and Ag's filled d levels too high, so such a compound's gap is typically 0.6 to 1.1 eV too narrow, and can close."], "caution": "Some of these results are doubtful; see the notes after them.", "values": {"mean_surface_energy_J_per_m2": null, "ionisation_energy_eV": null, "electron_affinity_eV": null}, "structure": {"cell": {"a": 6.661, "b": 6.928, "c": 10.405, "beta": 129.46}, "sites": [["Ag", "2a", 0, 0.1512, 0], ["Ag", "2a", 0.2283, 0.317, 0.7537], ["Hg", "2a", 0.7211, 0.3116, 0.2383], ["Ge", "2a", 0.491, 0.1822, 0.4975], ["S", "2a", 0.1596, 0.1835, 0.5001], ["S", "2a", 0.3676, 0.3322, 0.267], ["S", "2a", 0.6081, 0.1179, 0.9922], ["S", "2a", 0.8278, 0.3295, 0.7285]], "relaxed_in": "r²SCAN", "starting_structure": "a calculated one from the Materials Project", "slab": {"atoms": 96, "thickness_A": 15.7, "surface_cell": {"a": 10.61, "b": 13.32, "gamma": 89.7}}}, "ground_state": {"method": "r²SCAN", "program": "dft", "energy_above_hull_meV_per_atom": 0, "magnetic_order": "none"}, "notes_on_the_results": {"notes": ["More than 3.5 Å below the face, neighbouring atoms move 0.5 Å against each other as the slab relaxes, so it may no longer be a piece of this crystal. So its figures are unreliable, and none is given as a value."], "on_the_method": {"known_error": "None applies, since it gives no value."}}, "run_times": {"this_property": ["The learned potential PET-OMat, first guess at the structure, which DFT may not use (16 atoms): 11 s on 4 vCPUs (AMD EPYC).", "The learned potential PET-OMat, screening and relaxations of candidate slabs, 4 runs (at most 128 atoms): from 89 s (1 face) to 11 min (16 faces) on 16 vCPUs (AMD EPYC), summing to 17 min.", "r²SCAN relaxation in a fixed cell, 4 runs (cell with vacuum): from 47 s (32 atoms, 12 k-points, 6 steps) to 4.0 min (96 atoms, 6 k-points, 7 steps) on 16 vCPUs (AMD EPYC), summing to 8.9 min.", "r²SCAN single point, 21 runs: from 12 s (16 atoms, 100 k-points) to 13 min (144 atoms, 18 k-points, cell with vacuum) on 16 vCPUs, summing to 54 min.", "r²SCAN single point (32 atoms, 6 k-points, cell with vacuum): 40 s on 4 vCPUs (AMD EPYC).", "r²SCAN single point with band energies, 2 runs (cell with vacuum): 3.1 min (48 atoms, 20 k-points, bands at 20 k-points) and 5.5 min (96 atoms, 9 k-points, bands at 14 k-points) on 16 vCPUs (AMD EPYC).", "r²SCAN single point with band energies (16 atoms, 54 k-points, bands at 1 k-point): 37 s on 4 vCPUs (AMD EPYC).", "HSE06 single point with band energies (16 atoms, 54 k-points, bands at 1 k-point): 39 s on 32 vCPUs (AMD EPYC).", "HSE06 single point (32 atoms, 6 k-points, cell with vacuum): 6.0 min on 16 vCPUs (AMD EPYC).", "Together these used 26 vCPU-hours.", "These runs were for 6 cuts of its faces together."]}}